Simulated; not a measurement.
{"material": "amorphous Si₇₅Zr₂₅ oxide", "nominal_atomic_percent": {"O": 66.67, "Si": 25.0, "Zr": 8.33}, "how_its_cells_were_made": "The learned potential PET-MAD-S 1.6 cooled 6 melts of about 100 atoms (starting temperature 4200 to 4500 K) at 92 to 99 K/ps, with its pressure corrected to DFT's, to 45% of their starting temperature, and then to 300 K in a few ps. VASP, in r²SCAN+rVV10 without spin, then relaxed each glass's atoms and volume at 0 K. Springs kept the hot anions from pairing. So fast a quench leaves more disorder than a real glass has, and the composition may really crystallise or unmix.", "cell": "Number 5 of 6. One cell's values scatter about the glass's.", "atoms_in_the_cell": {"O": 68, "Si": 25, "Zr": 9}, "structure": {"method": "A learned potential's quench, last relaxed in r²SCAN+rVV10 by our DFT code.", "cubic_cell_side_angstrom": 11.444, "positions_angstrom": {"O": [[1.53, 0.12, 6.18], [3.54, 2.72, 5.2], [9.43, 3.89, 7.48], [7.6, 8.04, 2.85], [4.38, 11.4, 7.23], [9.92, 6.1, 8.93], [3.05, 9.07, 5.97], [3.84, 6.28, 4.38], [7.15, 3.87, 0.45], [8.31, 1.76, 6.49], [0.94, 9.34, 7.69], [10.55, 9.2, 1.94], [4.35, 0.81, 10.05], [4.79, 10.53, 0.63], [5.61, 4.41, 5.05], [11.08, 11.1, 4.72], [7.06, 0.3, 8.24], [8.26, 6.16, 1.38], [6.45, 7.75, 8.95], [9.2, 10.78, 7.03], [4.02, 8.78, 2.57], [7.78, 8.59, 6.78], [6.81, 11.28, 2.96], [4.08, 4.18, 2.95], [10.92, 1.85, 6.45], [1.59, 7.69, 2.42], [0.89, 5.51, 7.84], [2.66, 2.45, 1.86], [7.41, 5.9, 10.39], [2.65, 5.05, 9.77], [1.27, 7.16, 5.78], [0.52, 3.41, 0.53], [9.51, 7.81, 10.89], [9.52, 3.39, 4.86], [8.45, 5.56, 3.86], [0.06, 5.98, 1.03], [0.96, 4.54, 5.43], [5.43, 2.35, 1.71], [10.3, 8.73, 5.85], [2.01, 10.19, 1.36], [6.01, 5.92, 2.87], [1.6, 5.0, 2.77], [10.19, 4.09, 2.42], [2.46, 9.62, 9.85], [5.97, 1.89, 4.67], [0.44, 7.8, 9.76], [6.39, 8.03, 0.24], [1.9, 1.22, 11.1], [1.69, 9.83, 3.81], [4.1, 4.05, 0.24], [9.47, 0.15, 2.64], [5.56, 7.3, 6.53], [4.81, 6.32, 10.49], [10.31, 6.01, 6.31], [7.73, 3.22, 2.89], [7.73, 1.35, 1.02], [0.37, 1.09, 1.74], [2.72, 6.24, 0.67], [5.34, 2.74, 7.17], [7.01, 11.14, 5.6], [9.64, 4.54, 11.33], [0.97, 1.89, 4.27], [9.75, 8.67, 8.47], [7.82, 6.03, 7.34], [2.64, 7.42, 8.41], [7.87, 10.13, 1.04], [3.41, 5.41, 7.17], [4.69, 11.09, 4.21]], "Si": [[0.35, 0.95, 5.42], [9.57, 2.74, 6.34], [9.28, 9.16, 7.01], [10.85, 4.49, 0.98], [6.25, 7.05, 10.39], [8.09, 0.05, 1.92], [1.32, 2.03, 0.89], [7.01, 2.69, 1.53], [10.29, 7.57, 9.5], [9.35, 5.51, 7.53], [5.11, 2.94, 5.59], [6.14, 0.31, 4.39], [7.54, 6.44, 2.86], [2.43, 9.09, 2.5], [7.89, 0.25, 6.86], [2.39, 5.76, 8.36], [6.9, 7.39, 7.41], [8.14, 5.09, 0.11], [8.99, 4.05, 3.52], [4.93, 5.24, 3.86], [1.61, 8.61, 8.95], [1.52, 6.23, 1.76], [0.48, 5.81, 6.28], [3.58, 5.44, 11.02], [4.08, 3.23, 1.62]], "Zr": [[2.03, 3.57, 4.13], [5.3, 1.16, 8.42], [3.65, 7.13, 6.16], [0.75, 9.23, 5.74], [8.97, 8.43, 1.2], [11.38, 10.88, 2.67], [3.09, 11.05, 11.06], [5.74, 9.36, 1.7], [3.38, 10.97, 5.68]]}}, "density": {"method": "The volume that VASP's r²SCAN+rVV10 gave after the learned potential's quench.", "known_error": "It was 4% from the measured density (root mean square) in 45 oxide glasses and dense films.", "g_per_cm3": 2.89}, "thermal_conductivity": {"method": "Calculated by the harmonic theory of Allen and Feldman, in r²SCAN+rVV10 without spin, by our plane-wave PAW DFT code. That relaxed the cell's atoms again at its volume, to 0.003 eV/Å, and found its force constants by perturbation theory, at 500 eV and Γ. They were interpolated to 4×4×4 wavevectors, with the long-ranged forces of the Born charges. A mode's diffusivity sums its couplings to the others by the heat flux, and we gave that sum's delta function a Gaussian's standard deviation of 1.4 meV, which is four spacings of the lower half of the modes. The modes have Bose–Einstein statistics, and the structure is frozen at every temperature. Anharmonicity, the long free paths of sound waves, any electrons' heat and a film's interfaces are left out.", "known_error": "It usually reads low, and it failed its check on films. For about 55 bulk oxide glasses at room temperature, it gave a median 0.8 of the measured value, and 0.65 to 1.1 for eight in ten. About a quarter of those were measured as diffusivities, which we multiplied by our own heat capacities. For 19 oxide and nitride films the median was 0.8 too, but that range was 0.5 to 1.6, and it predicted the changes between one laboratory's films no better than assuming none. In–Zn and In–Ga–Zn oxides read 0.45 to 0.75, and no oxide of Hf or Zr could be checked. Other temperatures are nearly unchecked, and the cold values can be much lower still, as Si₃N₄'s was at 100 K.", "cautions": ["Some of these results are doubtful; see the notes after them."], "at_300_k_w_per_m_k": 0.73, "along_x_y_and_z_at_300_k_w_per_m_k": [0.873, 0.7, 0.617], "by_temperature_w_per_m_k": {"100 K": 0.391, "150 K": 0.526, "200 K": 0.616, "250 K": 0.681, "300 K": 0.73, "400 K": 0.799, "500 K": 0.844, "600 K": 0.874}, "notes_on_the_results": {"cautions": ["In this cell, some interpolated modes away from Γ are imaginary, and are left out."]}}, "dielectric_response": {"method": "Perturbation theory in r²SCAN+rVV10 by our DFT code, on a shifted 2×2×2 mesh, with the ions' part from the harmonic modes at Γ. One soft mode can dominate that part in a cell.", "known_error": "These weren't themselves checked against measurements. In 356 oxide cells both constants were a median 2% above those of a method in VASP, whose static constant erred by about 25% against measured oxides. That one was 1.6 to 1.8 times too high for five of nine films with much La or Zr, and only 0.4 to 0.6 of the four highest measured constants, those of Nb₂O₅, SrTa₂O₆, LaLuO₃ and a bismuth borate.", "electronic_dielectric_constant": 2.61, "static_dielectric_constant": 6.93, "mean_born_charges_e": {"O": -1.83, "Si": 3.37, "Zr": 4.47}}, "run_times": ["r²SCAN+rVV10 relaxation, perturbation theory with a field and Allen–Feldman sums in our DFT code (102 atoms): 484 s on 16 vCPUs (AMD EPYC)."]}